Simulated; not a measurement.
{"film": "amorphous In–Ga–Zn oxide (In:Ga:Zn = 2:3:1)", "defect": "one F in place of an O", "series": "F atoms in place of O in amorphous In–Ga–Zn oxide (In:Ga:Zn = 2:3:1), from site to site", "method": "Plane-wave PAW DFT in our DFT code, at the one k-point (¼, ¼, ¼) and at the film's own fixed lattice. r²SCAN found the structures, with the middle of a smooth cutoff at 330 eV in the searches and then at 540 eV. HSE06, DD-PBE0 and HISS are single points at those structures, at 510 eV. DD-PBE0 has 1/ε∞ = 0.282 of exact exchange, by the film's calculated ε∞, and HISS is a double range-separated hybrid. An even number of electrons was relaxed without spin, and then tested for a lower magnetic state in r²SCAN, but not in the hybrids. \"HSE06, relaxed\" is no single point, but has each structure converged again in HSE06. At each charge DFT relaxed starting structures about the site. Where a first round of those gave a form of the wanted sort, with an even number of electrons, a learned potential proposed more. The lowest form of that sort was taken, which needn't be the lowest in the cell. Where hops were searched, it then settled, step by step, into any lower minimum that it reaches with its charge kept, either over less than 0.2 eV or, if that minimum is no hop away, by a way no higher than its lowest hop. The film wasn't annealed about it. At +1 it's the ion F⁻ at the chosen O's site, or within 2.5 Å of it. At −1, r²SCAN searched for a form that traps two further electrons on metals, of which one lies within 4.2 Å of that site or of the ion. Where there is none, or the level (+1/−1) lies over the conduction edge, it's a shallow donor as far as this search shows, and any such trap is at most metastable. Its starts had the ion at or beside its site, so that form and level are for an ion that has had no time to diffuse away. Parting into a neutral vacancy and a distant ion is often lower, and is estimated apart, where both were calculated. That adds the vacancy's formation energy to that of the added ion that is its cell's lowest in r²SCAN, with no interaction or barrier. Charge 0 wasn't searched, since all three traps of one electron that we tested gave it to the band in a larger cell. A formation energy has the Fermi level at the same method's conduction edge, counts F from ½F₂ and O from ½O₂ at rest, and has Kumagai and Oba's correction for a charge's images. A level (q/q′) is the Fermi level at which those charges' lowest forms tie. Unless they say otherwise, levels are counted from the same method's conduction edge in the perfect cell, with its atoms at rest, so a positive one is in the band. The valence edge is that cell's highest filled level, and a level under it means that the holes would rather be in the band. Two charges' forms may lie at different places, and what is calculated from both then includes the energy of that move. The edges are from a 2×2×2 mesh through Γ. Electrons that spread over more than a quarter of the atoms are the band's, and give no value. Atoms' charges and spins, lengths and harmonic wavenumbers are r²SCAN's, the last with all but the defect's own atoms held. A free energy adds the ideal gases, those atoms' modes and an O₂'s spin states, less the chosen O's three modes for each O of the film that those atoms include or replace, and no other change in the film's vibrations or edges. To see whether the glass itself had relaxed, each of r²SCAN's forms was undone and relaxed, which can miss a gain. A form one hop away wasn't, and may include one. It's the end of a hop that was recorded, and others may end lower. In, Ga and Zn count as bonded to O, F or N within 2.65, 2.35 and 2.5 Å, and to Cl within 0.35 more. Two anions are bonded within 2.1 Å, or 2.3 with Cl. A metal's count of O leaves out an added O₂. Its bond to O is broken or made if it passes that length by 0.15 Å on both sides. Coordinates are in Å from the middle of the defect's anions, or from the O that has most of a lone hole, as are a form's distances to the chosen site and to other forms. The film's change leaves out any atom that is added or taken out, with its bonds.", "film's_making": "The film is modelled by 8 cubic, periodic and stoichiometric cells of 174 atoms, with no surface and no hydrogen of their own. A learned potential cooled each from a melt, at 10 K/ps from 1,900 to 700 K, at no pressure. r²SCAN relaxed the cells to zero pressure, though a cube keeps a shear stress of about 1 GPa, and aged them: it put a vacancy (neutral, and +2) or a proton at each O, or a hydride beside each metal atom, relaxed, undid that and relaxed again, and kept any form that was over 0.04 eV lower with no O–O or metal–metal bond. A wider search can still find lower ones. A sputtered or ALD film isn't made so, and its structure may differ.", "known_errors": "At 30 sites of ten such defects in three compositions, r²SCAN's search was repeated with up to twice the starts and other random shakes. Of their 55 forms, 51 kept their energy within 0.05 eV. The other four differed by 0.3 to 0.5 eV (20 to 35% of r²SCAN's mean gap), two each way, so a search can miss a lower form. The two that fell were among the five traps beside F or Cl, so the level (+1/−1) may well be too high, there by 0.15 eV. In cells four times as large, relaxed again in r²SCAN at the lower cutoff and with no new search, 55 formation energies moved by 0.13 eV, and 39 levels by 0.12 (root mean squares; both about 9% of that gap). Those of charged added O, of two holes and of two trapped electrons moved by up to 0.5. At the same structures, 16 r²SCAN levels differed in VASP by 0.04 eV, and 47 formation energies by 0.08 (root mean squares; 3 and 6% of that gap). From each method's conduction edge, 27 two-electron levels of added O, and of N, F or Cl in an O's place, lay on average 0.60 eV higher in r²SCAN than in the RPA with G₀W₀'s edge, and 0.42 higher in HSE06 (20 and 14% of G₀W₀'s gap). DD-PBE0's and HISS's differed from the RPA's by 2 and 4% of it (root mean squares).", "lab_check": "No energy or level of this defect in an amorphous film was compared with a measurement, so those and their trends with composition are unchecked. In crystals, the enthalpies of making ZnF₂ and GaF₃ from their metals' oxides and F₂, with O₂ given off, were compared with measured ones, at 298 K and with r²SCAN's harmonic modes. HSE06's were 2.5% off (0.05 eV for each F; a root mean square), within our bar of 0.2 eV, r²SCAN's and DD-PBE0's 3%, and HISS's 6%. In crystalline In₂O₃ and ZnO, r²SCAN's search found no form that traps further electrons. That agrees with measured films of In₂O₃ and (Mg,Zn)O, in which F is a shallow donor, though most of their F gives no carrier. HSE06's gap of amorphous InGaZnO₄ is 21% under measured ones, and DD-PBE0's and HISS's are 8 to 9% over.", "cell": {"atoms": "In24 Ga36 Zn12 O102", "side_Å": 12.95, "film's_density_g/cm³": 5.81}, "site": "cell 5, site 122 (InGa2), an O that was chosen at random, apart from its cell's others", "that_O_in_the_perfect_film": {"its_metals_(and_how_many_O_each_has)": "Ga at 1.86 Å (4 O), Ga at 1.87 Å (4 O), In at 2.30 Å (6 O)", "Bader_charge_e": -1.32, "electron's_potential_energy_over_the_mean_at_O_eV": -0.19, "atoms_within_3.5_Å_of_it_xyz": "O 0.00 0.00 0.00; Ga 1.50 -0.32 -1.06; Ga 0.73 0.10 1.72; In -2.28 0.18 -0.25; O -0.18 -1.22 2.65; O 2.30 1.79 -0.32; O 1.29 -2.21 -1.43; O -2.13 0.96 1.83; O 2.49 -0.37 1.59; O 0.67 1.87 2.33; O -1.90 2.35 -0.50; O 1.51 0.54 -2.69; O -2.59 -1.66 0.85; In -1.08 2.76 1.39"}, "cell's_gap_eV": {"r²SCAN": 1.56, "HSE06": 2.67, "DD-PBE0": 3.69, "HISS": 3.62, "HSE06, relaxed": 2.74}, "calculated_static_permittivity_in_the_correction": 12.9, "charges": [{"charge": "+1", "starting_structures": "25", "it_is": "a fluoride ion", "its_anions": [{"atom": "F", "its_metals_(and_how_many_O_each_has)": "Ga at 1.92 Å (4 O), In at 2.31 Å (5 O)", "Bader_charge_e": -0.8}], "from_the_chosen_site_Å": 0.55, "film's_change": {"furthest_move": "Ga by 1.12 Å", "move_over_0.5_Å": "2 Ga and 2 O", "bonds_broken": "2 In–O and 2 Ga–O", "bonds_made": "2 Ga–O and 1 Zn–O"}, "atoms_within_3.5_Å_xyz": "F 0.00 0.00 0.00; Ga 1.67 -0.62 -0.70; In -2.29 -0.28 -0.04; O 0.84 -2.39 -0.63; O -1.85 1.89 -0.26; O 2.46 1.18 -0.14; In -0.91 2.17 1.61; O -1.98 0.41 2.02; O 1.70 0.02 -2.45; Ga 1.22 -0.46 2.72; O 0.04 -1.80 2.43; O 0.87 1.38 2.64; O 2.61 -0.95 1.65; Ga 0.61 -3.04 1.17; In -0.76 2.68 -1.85; O 0.45 3.34 0.47; O -2.43 -2.18 0.98", "its_own_atoms'_wavenumbers_cm⁻¹": [417, 233, 159], "formation_energy_eV": {"r²SCAN": -0.94, "HSE06": -0.73, "DD-PBE0": -0.31, "HISS": -0.38, "HSE06, relaxed": -0.69}, "of_which_the_images'_correction_in_r²SCAN_eV": 0.09, "to_add_for_a_free_energy_eV": {"against": "1 bar of F₂ and 0.2 bar of O₂", "100 °C": -0.07}}, {"charge": "−1", "starting_structures": "45, of which 26 shared their charge with a band, or had no bond to hold it", "it_is": "a fluoride ion, with two electrons trapped near it", "its_anions": [{"atom": "F", "its_metals_(and_how_many_O_each_has)": "Ga at 2.09 Å (3 O), In at 2.14 Å (5 O)", "Bader_charge_e": -0.82}], "trapped_electrons": {"of_the_highest_filled_level": "Ga with 3 O has 22% (and gains 0.70 e), Ga with 3 O has 16% (and gains 0.44 e)", "closest_of_those_metals": "Ga–Ga at 2.43 Å, against 2.92 in the perfect film"}, "from_the_chosen_site_Å": 1.46, "film's_change": {"furthest_move": "O by 0.48 Å", "bonds_made": "1 In–O"}, "atoms_within_3.5_Å_xyz": "F 0.00 0.00 0.00; Ga 2.02 -0.37 0.40; In -1.88 0.24 0.99; Ga 0.74 0.32 -2.44; O 2.24 0.43 -1.35; O -2.48 -0.90 -0.67; O 0.09 -1.42 -2.45; O -1.33 2.43 0.83; O -0.46 1.73 -2.30; O 1.90 -2.24 -0.11; Ga 0.49 -2.69 -1.17; Ga 1.63 0.13 2.74; O -1.94 -1.59 2.15; In -0.31 3.27 -0.78; O -1.09 -3.29 -0.47", "its_own_atoms'_wavenumbers_cm⁻¹": [377, 232, 135], "trapped_electrons'_Kohn–Sham_level_from_the_conduction_edge_eV": {"r²SCAN": -0.58, "HSE06": -1.26, "DD-PBE0": -2.18, "HISS": -1.9, "HSE06, relaxed": -1.3}, "formation_energy_eV": {"r²SCAN": 0.71, "HSE06": 0.54, "DD-PBE0": 0.12, "HISS": 0.23, "HSE06, relaxed": 0.5}, "of_which_the_images'_correction_in_r²SCAN_eV": 0.1, "to_add_for_a_free_energy_eV": {"against": "1 bar of F₂ and 0.2 bar of O₂", "100 °C": -0.08}}], "between_the_charges'_forms_in_r²SCAN_Å": {"+1 and −1": 1.4}, "levels_from_the_conduction_edge_eV": {"(+1/−1)": {"r²SCAN": 0.82, "HSE06": 0.63, "DD-PBE0": 0.21, "HISS": 0.3, "HSE06, relaxed": 0.6}}, "stablest_of_these_charges_at_the_conduction_edge,_before_any_hop": {"r²SCAN": "+1", "HSE06": "+1", "DD-PBE0": "+1", "HISS": "+1", "HSE06, relaxed": "+1"}, "those_methods_agree_on_it": true, "formation_energy_of_this_site's_bare_vacancy,_before_any_settling_elsewhere,_by_charge_eV": {"+2": {"r²SCAN": 3.84, "HSE06": 4.03, "DD-PBE0": 4.93, "HISS": 5.08, "HSE06, relaxed": 4.09}, "0": {"r²SCAN": 4.06, "HSE06": 3.84, "DD-PBE0": 3.89, "HISS": 4.12, "HSE06, relaxed": 3.84}}, "energy_of_filling_it_from_½F₂,_with_electrons_at_the_conduction_edge_eV": {"from charge 0 to +1": {"r²SCAN": -5.0, "HSE06": -4.57, "DD-PBE0": -4.2, "HISS": -4.5, "HSE06, relaxed": -4.53}, "from charge +2 to +1": {"r²SCAN": -4.77, "HSE06": -4.76, "DD-PBE0": -5.24, "HISS": -5.45, "HSE06, relaxed": -4.77}}, "if_it_parts_into_that_vacancy_and_a_distant_ion": {"added_ions_compared_in_this_cell": 2, "formation_energy_of_the_lowest_at_−1_eV": {"r²SCAN": -3.41, "HSE06": -3.3, "DD-PBE0": -3.77, "HISS": -3.89, "HSE06, relaxed": -3.32}, "its_sum_with_the_neutral_vacancy's_eV": {"r²SCAN": 0.65, "HSE06": 0.54, "DD-PBE0": 0.11, "HISS": 0.23, "HSE06, relaxed": 0.52}, "that_sum_over_the_searched_form_at_−1_eV": {"r²SCAN": -0.06, "HSE06": 0.01, "DD-PBE0": 0.0, "HISS": 0.0, "HSE06, relaxed": 0.02}, "level_(+1/−1)_with_that_sum,_from_the_conduction_edge_eV": {"r²SCAN": 0.79, "HSE06": 0.63, "DD-PBE0": 0.21, "HISS": 0.31, "HSE06, relaxed": 0.61}}, "notes": ["At charge +1, this is the form into which it settled while its hops were searched, 0.11 eV under the first search's lowest in r²SCAN. ", "At charge +1, the film doesn't go back once the defect is undone, but in r²SCAN stays 0.38 eV over where it began.", "In r²SCAN, HSE06, DD-PBE0, HISS and relaxed HSE06 it's a shallow donor here, unless the ion can leave its site behind, and this form at −1 is at most metastable."], "note_on_the_runs": "A run of rough relaxations has up to four, with the time of all and the steps of the longest.", "run_times": ["rough r²SCAN relaxations of a search, in our DFT code, 31 runs (174 atoms): 76 to 1,462 s each on 4 vCPUs (AMD EPYC, AMD EPYC 9755, Intel Xeon).", "relaxations with a learned potential, and not DFT (174 atoms): 5 s on one shared H100.", "r²SCAN relaxation and single point, in our DFT code, 5 runs (174 atoms): 182 to 610 s each on 8 vCPUs (AMD EPYC, AMD EPYC 9755, Intel Xeon).", "single points in HSE06, DD-PBE0, HISS, with the search for lower states, in our DFT code, 3 runs (174 atoms): 41 to 61 s each on one H100.", "HSE06 relaxation and single point, in our DFT code, 3 runs (174 atoms): 23 to 32 s each on one H100.", "r²SCAN force constants by finite differences, in our DFT code, 4 runs (174 atoms): 193 to 429 s each on 8 vCPUs (AMD EPYC, AMD EPYC 9755).", "the molecule F₂ in each method, with its modes, in our DFT code (2 atoms): 118 s on 8 vCPUs (AMD EPYC).", "the molecule O₂ in each method, in our DFT code (2 atoms): 42 s on one H200.", "single points in HSE06, DD-PBE0, HISS, with the search for lower states, in our DFT code (174 atoms): 2,368 s on 16 vCPUs (Intel Xeon).", "HSE06 relaxation and single point, in our DFT code (174 atoms): 868 s on 16 vCPUs (Intel Xeon).", "single points in r²SCAN, HSE06, DD-PBE0, HISS, with the search for lower states, in our DFT code (174 atoms): 2,927 s on 32 vCPUs (AMD EPYC).", "single points in HSE06, with the search for lower states, in our DFT code (174 atoms): 46 s on one H100."]}